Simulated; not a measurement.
{"formula": "GaSb", "space_group": "P6_3mc", "property": "electric field gradients and quadrupole couplings", "method": {"name": "r²SCAN+rVV10", "program": "dft", "known_error": "In our tests on 74 crystals, 83 quadrupole couplings of various elements lay typically 10% from the measured ones, and within 25% four times in five, though small ones can be far off."}, "notes": ["The gradients are for atoms at rest. Vzz is the tensor's principal value of largest size. A coupling is the size of eQVzz/h, for the isotope's tabulated quadrupole moment Q (Stone, IAEA, INDC(NDS)-0833, 2021).", "Spin–orbit coupling is left out, which can move the gradients at and beside Sb. In our tests it moved some heavy elements' by next to nothing, and Bi's in Bi₂Se₃ by over half.", "The remaining notes are on the crystal's structure and ground state.", "The ground state's two gaps alone don't show whether spin–orbit coupling has inverted the bands.", "With spin–orbit coupling a gap in r²SCAN+rVV10 is usually too narrow, unless the bands are inverted, so it needn't be nearer the real one than the gap without."], "caution": "The crystal's structure or ground state is in some doubt; see the notes after the results.", "structure": {"cell": {"a": 4.301, "c": 7.094}, "sites": [["Ga", "2b", "1/3", "2/3", 0], ["Sb", "2b", "1/3", "2/3", 0.3737]], "relaxed_in": "r²SCAN+rVV10", "starting_structure": "a calculated one from the Materials Project"}, "values": {"sites": {"Ga": {"Vzz_1e21_V_per_m2": 0.36, "asymmetry": 0.0, "isotope": "69Ga", "quadrupole_coupling_size_MHz": 1.5, "highest_NQR_line_MHz": 0.75}, "Sb": {"Vzz_1e21_V_per_m2": 1.68, "asymmetry": 0.0, "Vzz_axis": "along c (towards a neighbouring Ga)", "isotope": "121Sb", "quadrupole_coupling_size_MHz": 22.0, "highest_NQR_line_MHz": 6.6}}}, "ground_state": {"method": "r²SCAN+rVV10", "program": "dft", "energy_above_hull_meV_per_atom": 12, "magnetic_order": "none"}, "notes_on_the_results": {"notes": ["By Löwdin's projections, Sb's p orbital along the axis of Vzz holds 1.11 electrons, and the two across it 1.12 each on average. These counts move charge from anions to cations, so they compare only between sites with like neighbours, and to about 0.03 electron. In our tests an imbalance of under 0.2 electron followed the gradient poorly.", "The remaining notes are on the crystal's structure and ground state.", "The crystal lies 12 meV per atom above another structure of this formula, one from the Materials Project in space group F-43m.", "In r²SCAN+rVV10, a gap as narrow as this crystal's is often half the real one, or less."]}, "run_times": {"this_property": ["r²SCAN+rVV10 single point with electric field gradients (4 atoms, 486 k-points): 14 s on 4 vCPUs (Intel Xeon).", "r²SCAN+rVV10 single point (4 atoms, 486 k-points): 9 s on 4 vCPUs (AMD EPYC).", "Together these used 92 vCPU-seconds."]}}